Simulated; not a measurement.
{"formula": "La2ZrN2Te2", "space_group": "I4/mmm", "property": "spin–orbit splittings at the band edges", "method": {"name": "r²SCAN with spin–orbit coupling", "program": "dft", "known_error": "In our tests on 11 semiconductors with no atom heavier than tellurium, r²SCAN's split-off energies were typically 5% under the measured ones (in Carrier and Wei, arXiv:cond-mat/0403409), while its gaps are usually too narrow, and its spin splittings have had only one test against measurement (Sakano et al., arXiv:1205.3005)."}, "notes": ["The bands, and so the gap, were made self-consistent with spin–orbit coupling, with no atom moved.", "The crystal has an inversion, which with time reversal keeps every level twofold, so no band's spins are split.", "The remaining notes are on the crystal's structure and ground state.", "With spin–orbit coupling a gap in r²SCAN is usually too narrow, so it needn't be nearer the real one than the gap without."], "caution": "The crystal's structure or ground state is in some doubt; see the notes after the results.", "values": {"r²SCAN_gap_without_the_coupling_eV": 0.74, "r²SCAN_gap_with_the_coupling_eV": 0.54, "valence_top_at": "Γ", "conduction_bottom_at": "Γ", "valence_split_off_energy_eV": 0.56, "valence_spin_splitting_meV": 0, "valence_spin_splitting_coefficient_α_eV_Å": 0, "conduction_spin_splitting_meV": 0, "conduction_spin_splitting_coefficient_α_eV_Å": 0}, "structure": {"cell": {"a": 4.347, "c": 17.021}, "sites": [["La", "4e", 0, 0, 0.3983], ["Zr", "2a", 0, 0, 0], ["N", "4c", 0, 0.5, 0], ["Te", "4e", 0, 0, 0.1768]], "relaxed_in": "r²SCAN", "starting_structure": "a calculated one from the Alexandria database"}, "ground_state": {"method": "r²SCAN", "program": "dft", "energy_above_hull_meV_per_atom": 75, "magnetic_order": "none"}, "notes_on_the_results": {"notes": ["Without the coupling, the valence edge at Γ has three levels within 19 meV. With it, the second pair of levels there lies 1.9 meV lower than the first, and the third 561 meV lower. That fits one threefold level which the crystal field has split, with a split-off energy of 560 meV, though the levels' orbitals weren't examined.", "Without the coupling, the conduction edge isn't a threefold level that lies clear of the other bands, so it gets no split-off energy.", "The remaining notes are on the crystal's structure and ground state.", "Without spin–orbit coupling, a narrow gap in r²SCAN of a compound of Sb, Te, Hg or Tl can be too wide as well as too narrow."]}, "run_times": {"this_property": ["r²SCAN+SOC single point with band energies (7 atoms, 100 k-points, with a search for the band edges over many further k-points): 8 s on 16 vCPUs (AMD EPYC)."]}}